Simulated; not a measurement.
{"formula": "BeCdGe2P4", "space_group": "I-4", "property": "point defect", "of": {"defect": "Be on Ge's site", "site": ["Ge", "2b", 0, 0, 0.5]}, "method": {"name": "DD-RSH-CAM supercell at one k-point, with the atoms held where r²SCAN left them after a search in PBEsol, and corrected for its size", "program": "VASP 6.6.1, with our DFT code for the band gap and the permittivities, and pydefect 0.10.1 for the correction"}, "notes": ["Charges from 0 to −2 were calculated, in a supercell of 48 atoms whose images lie 10.1 Å apart. There, at one mean-value k-point, away from Γ, VASP relaxed nine defect structures with PBEsol, and then, with r²SCAN, the best at each charge that the defect held. A relaxation stops, often at its first step in the second functional, once it is predicted to gain under 4 meV more in the first or 8 meV in the second, and that gain is counted. One that runs out of steps may have up to 50 meV left. The size correction (after Kumagai and Oba) uses a static permittivity of 12.0 to 12.4 by axis. Of two sites it is on the one that is lowest at a charge of −2, by 0.11 eV in PBEsol. Its other charges were started only there, and on another site its levels may differ.", "This Be has no valence electron left to give once the defect's charge is −2, so at 0 the further holes are on the host's atoms. Only the nearest neighbours are listed, so longer bonds may be left out.", "The remaining notes are on the crystal's structure and ground state.", "The gap in r²SCAN is typically 20 to 30% too narrow, by our tests."], "caution": "Some of these results are doubtful; see the notes after them.", "structure": {"cell": {"a": 5.444, "c": 10.735}, "sites": [["Be", "2a", 0, 0, 0], ["Cd", "2c", 0, 0.5, 0.25], ["Ge", "2b", 0, 0, 0.5], ["Ge", "2d", 0, 0.5, 0.75], ["P", "8g", 0.2247, 0.2538, 0.8854]], "relaxed_in": "r²SCAN", "starting_structure": "a calculated one from the Open Quantum Materials Database"}, "values": {"host_band_gap_eV": 1.75, "stable_charges": [0, -1, -2], "further_charges_may_be_stable": true, "transition_levels": [{"charges": "0/-1", "above_valence_band_eV": null, "below_conduction_band_eV": null}, {"charges": "-1/-2", "above_valence_band_eV": null, "below_conduction_band_eV": null}]}, "ground_state": {"method": "r²SCAN", "program": "our DFT code", "energy_above_hull_meV_per_atom": 44, "magnetic_order": "none"}, "notes_on_the_results": {"notes": ["VASP then ran DD-RSH-CAM on three of the defect's structures and on the perfect cell, with the atoms held. Those are the states that were stable in r²SCAN or might become so, and the hybrid hasn't tested any other charge. The valence-band top is the perfect cell's highest level, moved by r²SCAN's step from its k-point to the true top, and the gap of 1.7 eV is DD-RSH-CAM's by our DFT code. DD-RSH-CAM's share of exact exchange falls from 100% at short range to 10% at long range, which is the inverse of the crystal's electronic permittivity, and is half way between at 0.4 Å.", "A carrier is widely spread in the hybrid. In so small a cell its exchange with itself and the size correction then make its level too deep, so that isn't settled. In our tests such acceptors came out 0.15 to 0.35 eV deeper than measured.", "As the Fermi level rises through the gap, the defect's charge goes from 0 to −1, then −2. (0/−1) isn't settled, and came out 0.35 eV above the valence-band top and 1.40 eV below the conduction-band bottom. (−1/−2) isn't settled, and came out 0.63 eV above the valence-band top and 1.12 eV below the conduction-band bottom. No positive state was found to be stable in the gap.", "Counting from the valence-band top, the study from r²SCAN's energies, in HSE06's gap of 1.7 eV, has (0/−1) not settled; (−1/−2) at 0.43 eV. That puts (−1/−2) 1.28 eV below HSE06's conduction-band bottom.", "At a charge of −2, it has 4 P at 2.21 Å, where Ge had 4 P at 2.36 Å. At a charge of −1, with one unpaired electron, it has 4 P at 2.21 Å, where Ge had 4 P at 2.36 Å. At a charge of 0, it has 4 P at 2.17 to 2.23 Å, where Ge had 4 P at 2.36 Å.", "At a charge of 0 and −1 a carrier has a wide orbital, which in so small a cell gains up to 0.18 eV too much by exchange with itself, so it may be bound that much less.", "No run was made at a positive charge, since the search stops where PBEsol shows no level of the defect's own for more holes, so such a state isn't ruled out."], "on_the_method": {"known_error": "This sort of defect wasn't checked systematically, but donors' levels deeper than 0.1 eV were 0.4 eV from measured ones on average, and anion vacancies' 0.2 eV."}}, "run_times": {"this_property": ["Our DFT code, r²SCAN DFPT permittivity and Born charges with their ground state (8 atoms, 5×5×5 k-mesh, further k-points of its own for the field's response): 48 s on 4 vCPUs (Intel Xeon 6975P-C).", "Our DFT code, RPA@r²SCAN dielectric matrix at one q-point with its ground state (8 atoms, 4 k-points, 664 empty bands, 150 eV screening cutoff): 13 s on 16 vCPUs (Intel Xeon).", "Our DFT code, DD-RSH-CAM single point (8 atoms, 5×5×5 k-mesh): 86 s on 16 vCPUs (Intel Xeon).", "Our DFT code, DD-RSH-CAM's screened stand-in single point with band energies (8 atoms, 5×5×5 k-mesh, bands at 4 k-points): 85 s on 16 vCPUs (Intel Xeon).", "Our DFT code, r²SCAN single point (8 atoms, 75 k-points): 9 s on 4 vCPUs (Intel Xeon Platinum 8259CL).", "Our DFT code, HSE06 single point with band energies (8 atoms, 5×5×5 k-mesh, bands at 4 k-points): 77 s on 16 vCPUs (Intel Xeon).", "Our DFT code, r²SCAN single point with band energies (8 atoms, 128 k-points, bands at 4 k-points): 9 s on 4 vCPUs (Intel Xeon).", "Our DFT code, r²SCAN DFPT Γ-point phonons, permittivity and Born charges with their ground state (8 atoms, 5×5×5 k-mesh, further k-points of its own for the field's response): 23 s on 16 vCPUs (AMD EPYC).", "pydefect, finite-size charge corrections, 10 runs: 2 to 3 s each on 4 vCPUs (AMD EPYC), summing to 23 s.", "Its runs, timed or not, include those on the perfect crystal, and the semilocal search for the defect's structures."]}}